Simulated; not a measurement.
{"formula": "Sc2TeSe2", "space_group": "Immm", "property": "core-level binding energy in X-ray photoemission", "of": {"line": "Se 3d5/2"}, "method": {"name": "HSE06 without the valence electrons' spin–orbit coupling, with a core electron taken out of one atom in a supercell of 40 atoms, and the valence electrons relaxed (ΔSCF)", "program": "dft", "known_error": "In our tests without moments, this calculation in HSE06 put 15 measured lines of elements past Ti too low by 0.4 to 2.8 eV, so only differences between one element's crystals should be set against measurements."}, "notes": ["The hole leaves the supercell charged. The DFT code adds 0.20 eV for its periodic images, with the electrons' permittivity of 8.8 to 10.9 that it gives in r²SCAN.", "Counted from the valence band's top, an energy tells as much of that top as of the atom's charge, and a spectrum that is counted from the Fermi level would lie higher.", "If the valence band's top is mainly of the p states of Te, spin–orbit coupling would raise it, and the energy with it, by tenths of an eV.", "The energies are the calculation's own, with no measured line to set their scale. In the supercell, the DFT code's search for a lower state of the electrons was off. Satellites, vibrations and surfaces are left out.", "The remaining notes are on the crystal's structure and ground state.", "Without spin–orbit coupling, a narrow gap in r²SCAN+rVV10 of a compound of Sb, Te, Hg or Tl can be too wide as well as too narrow.", "With spin–orbit coupling a gap in r²SCAN+rVV10 is usually too narrow, so it needn't be nearer the real one than the gap without."], "structure": {"cell": {"a": 3.96, "b": 5.354, "c": 12.522}, "sites": [["Sc", "4i", 0, 0, 0.1687], ["Te", "2b", 0, 0.5, 0.5], ["Se", "4j", 0.5, 0, 0.3142]], "relaxed_in": "r²SCAN+rVV10", "starting_structure": "a calculated one, made by putting other elements into a structure from the Materials Project or the Crystallography Open Database and relaxing it with the learned potential PET-OMat"}, "values": {"binding_energy_from_the_valence_band_top_eV": 52.74, "counted_from": "the valence band's top"}, "ground_state": {"method": "r²SCAN+rVV10", "program": "dft", "energy_above_hull_meV_per_atom": 33, "magnetic_order": "none"}, "notes_on_the_results": {"notes": ["The same calculation in plain r²SCAN gives 53.86 eV. Part of that difference is the core's own, and alike in all of the element's crystals."]}, "run_times": {"this_property": ["HSE06 single point (5 atoms, 64 k-points): 13 s on 16 vCPUs (AMD EPYC).", "r²SCAN DFPT permittivity and Born charges with their ground state (5 atoms, 240 k-points, further k-points of its own for the field's response): 23 s on 16 vCPUs (AMD EPYC).", "pydefect, image-charge correction: 2 s on 4 vCPUs (AMD EPYC).", "HSE06 ΔSCF core-level binding energy from a ground state and a spin-polarised core-hole run (40 atoms, 8 k-points): 24 min on 32 vCPUs (AMD EPYC).", "r²SCAN+rVV10 single point (5 atoms, 64 k-points): 5 s on 4 vCPUs (AMD EPYC).", "r²SCAN single point (5 atoms, 64 k-points): 6 s on 4 vCPUs (AMD EPYC).", "r²SCAN ΔSCF core-level binding energy from a ground state and a spin-polarised core-hole run (40 atoms, 8 k-points): 99 s on 16 vCPUs (AMD EPYC).", "Together these used 14 vCPU-hours."]}}